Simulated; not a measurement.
{"formula": "InTa4Se8", "space_group": "F-43m", "property": "relaxed structure and formation energy", "method": {"name": "r²SCAN", "program": "dft", "known_error": "On compounds other than oxides and halides in our tests, it missed measured formation enthalpies by 0.06 eV per atom and volumes by 1.6% on average. Its competing phases and elements may have used any of our builds. Put on one zero, their energies agreed within 0.13 meV per atom in nine of ten, but about one magnetic run in fifty ended in another state."}, "notes": ["A learned potential took the relaxation's first steps, and DFT finished it. No distortion of lower symmetry was looked for, except any that an order of spins or orbitals brings, so the crystal may be unstable against one.", "The values with spin–orbit coupling rest on a further run, with no atom moved and the spins started along c. All the others leave it out.", "The hull is built from a list of measured and predicted phases of these elements, in the same method. Most of those were relaxed by a learned potential and then loosely by DFT, which in a few left the potential's cell as it was.", "In our tests the cohesive energies of 22 transition metals missed by 0.4 eV per atom on average, and a compound carries its elements' errors in proportion.", "The states at the Fermi level are averaged over about 0.1 eV.", "A label such as Se1 counts that element's sites, in the structure's order.", "The formation energy is relative to tetragonal In, bcc Ta and trigonal Se."], "caution": "Some of these results are doubtful; see the notes after them.", "structure": {"cell": {"a": 10.579}, "sites": [["In", "4a", 0, 0, 0], ["Ta", "16e", 0.3984, 0.3984, 0.3984], ["Se", "16e", 0.1399, 0.1399, 0.1399], ["Se", "16e", 0.6336, 0.6336, 0.6336]], "relaxed_in": "r²SCAN", "before_relaxation": {"source": "a calculated one from the Alexandria database", "space_group": "F-43m", "cell": {"a": 10.638}, "sites": [["In", "4a", 0, 0, 0], ["Ta", "16e", 0.3983, 0.3983, 0.3983], ["Se", "16e", 0.1408, 0.1408, 0.1408], ["Se", "16e", 0.634, 0.634, 0.634]]}}, "values": {"formation_energy_eV_per_atom": -0.871, "energy_above_hull_meV_per_atom": 22, "cohesive_energy_eV_per_atom": 5.06, "band_gap_eV": 0.0, "states_at_fermi_level_per_eV_per_atom": 0.57, "unenhanced_sommerfeld_coefficient_mJ_per_K2_per_mol_of_atoms": 1.34, "density_g_per_cm3": 8.25, "volume_Å3_per_atom": 22.77, "magnetic_order": "ferromagnetic", "kind_of_order_is_decided_in_this_method": false, "net_moment_μB_per_formula_unit": 0.62, "formation_energy_with_spin_orbit_eV_per_atom": -0.872, "band_gap_with_spin_orbit_eV": 0.0, "dimensions_of_bonding": 3, "is_polar": false, "nearest_neighbours_Å": {"Ta–Se": 2.53, "In–Se": 2.56}, "neighbours": {"In": "4 Se at 2.56 Å [InSe₄ tetrahedron]", "Ta": "6 Se (3 at 2.53 and 3 at 2.79 Å) and 3 Ta at 3.04 Å [TaSe₆ octahedron, uneven bonds, angles 72 to 104°]", "Se1": "1 In at 2.56 Å and 3 Ta at 2.79 Å", "Se2": "3 Ta at 2.53 Å"}, "lowest_mixture_of_other_formulas": [{"formula": "InTa3Se6", "space_group": "P6_3/mcm", "share_of_atoms": 0.769, "formation_energy_eV_per_atom": -0.875, "structure_is_by_analogy": true}, {"formula": "TaSe2", "space_group": "R3m", "share_of_atoms": 0.231, "formation_energy_eV_per_atom": -0.939, "structure_is_from": "the Materials Project"}], "energy_above_that_mixture_meV_per_atom": 19}, "notes_on_the_results": {"notes": ["Through its 4 Se, In shares corners with 12 Ta. Through its 6 Se, Ta shares edges with 6 Ta, and corners with 3 In.", "The crystal lies 22 meV per atom above another structure of this formula, one built by analogy with a form of CrTa₄Se₈, in space group P6_3/mmc. That structure has a formation energy of −0.893 eV per atom and 26.6 Å³ per atom, and is listed with 26 atoms in its primitive cell. On its own mesh of k-points, that structure's gap is zero in r²SCAN.", "The relaxed crystal is itself among the listed phases, one built by analogy with a form of GaTa₄Se₈.", "The magnetic order is undecided, since the lowest states are too close to rank with confidence. DFT often gives a metal weak moments that the real one lacks, so this one's may not be real.", "Its Fermi level lies about 0.3 eV above a gap of about 0.4 eV, with 1 electron between them for every 13 atoms.", "Its states at the Fermi level have no value with spin–orbit coupling, since the ground state and the further runs with it and without it don't all have the same net moment, which may or may not be the coupling's doing.", "The moments vanish in a run with spin–orbit coupling, so the magnetic order that is given may exist only without it."]}, "run_times": {"relaxation_and_ground_state": ["The learned potential PET-MAD, first guess at the structure, which DFT may not use (13 atoms): 10 s on 4 vCPUs (AMD EPYC).", "r²SCAN single point, 8 runs (13 atoms): from 15 s (128 k-points, light settings) to 42 s (7×7×7 k-mesh) on 4 vCPUs (Intel Xeon), summing to 3.9 min.", "r²SCAN single point, 4 runs (spin-polarised, light settings): from 23 s (13 atoms, 5×5×5 k-mesh) to 28 s (26 atoms, 64 k-points) on 16 vCPUs (Intel Xeon), summing to 1.7 min.", "r²SCAN relaxation (13 atoms, 5×5×5 k-mesh, 4 steps): 39 s on 4 vCPUs (Intel Xeon).", "r²SCAN single point with band energies, 3 runs (13 atoms, 7×7×7 k-mesh, spin-polarised): from 16 s (bands at 11 k-points) to 64 s (bands at 47 k-points) on 16 vCPUs (Intel Xeon), summing to 1.9 min.", "r²SCAN single point with density of states (13 atoms, 4×4×4 k-mesh, 8×8×8 k-mesh for the density of states, spin-polarised): 12 s on 16 vCPUs (Intel Xeon).", "r²SCAN+SOC single point with density of states, 2 runs (13 atoms, 4×4×4 k-mesh, 8×8×8 k-mesh for the density of states): 68 to 72 s each on 16 vCPUs (Intel Xeon).", "r²SCAN+SOC single point with density of states (13 atoms, 4×4×4 k-mesh, 8×8×8 k-mesh for the density of states): 8.9 min on 16 vCPUs (Intel Xeon).", "Together these used 4.3 vCPU-hours."]}}